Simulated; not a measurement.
{"material": "amorphous Nb₀.₉Al₀.₁O₂.₄ on 4H-SiC", "family": "amorphous insulators on GaN and silicon carbide", "design": {"channel": "4H-SiC", "host": "Nb", "guest": "Al", "share": 0.1, "nitrogen": 0}, "what": "one periodic stack of amorphous Nb₀.₉Al₀.₁O₂.₄ and 4H-SiC(0001), with two interfaces", "formula": "Al3Nb25C120H24O79Si120", "method": "Quenched from the melt with the learned potential PET-MAD, and partly relaxed in r²SCAN with the channel's inner planes held. The barriers use this stack's line-up, HSE06 edges for the channel, and dielectric-dependent PBE0 edges for the vibrating glass. The channel is two mirrored halves, whose backs are capped with hydrogen and face each other across a gap.", "check_against_measurements": {"summary": "Barriers for holes were compared with 18 photoemission values from three groups, mostly of simple oxides on GaN. A change of insulator within one group's values was 0.63 eV off, against 1.03 eV for predicting no change, but among the metal oxides alone it was hardly better than predicting no change. Barriers for electrons failed the same check (1.6 eV off, no better than no change), and oxynitrides, the interface's own dipole and the other properties are unchecked.", "properties": {"barrier for holes": {"bar": "missed, with an error in a change of 0.63 eV, where 0.5 was allowed and predicting no change gives 1.03", "least_change_taken_as_resolved": "0.65 eV"}}, "failed": {"barrier for electrons": "an error in a change of 1.63 eV, against a bar of 0.50 and 1.60 for predicting no change"}}, "known_limit": "Against 12 measured cases on GaN and SiC, ten of this method's conduction edges were within about 0.8 eV, as often high as low. MgO's was about 3 eV too low, and that of an oxide of Al and Ti 1.5 eV too high. So a change in the barrier for electrons between insulators was no better than predicting none.", "caveats": ["By our own rule, a cell is partly crystallised if its cations' strongest Bragg peak is over half a perfect crystal's. Glassy ones have 0.15 to 0.4 of it, and some lie between.", "The hybrid's gaps of these glasses can miss those of real films by about 2 eV either way. Silica's is 9.9 eV against a measured 8.9 (Afanas'ev and Stesmans, 2000), and MgO's barriers on GaN are 2.3 eV for holes and 0.1 for electrons, against a measured 1.2 and 2.8 (Supardan and colleagues, 2019)."], "quench_ps": 13.8, "partly_crystallised": false, "strongest_bragg_peak_of_the_cations": 0.355, "barriers_ev": {"electrons": -0.111, "holes": 2.329}, "r2scan_gap_at_one_k_point_ev": 2.012, "largest_force_left_ev_angstrom": 0.187, "structure_from_learned_potential": {"lattice_angstrom": [[9.228, 5.328, 0.0], [-9.228, 5.328, 0.0], [0.0, 0.0, 48.351]], "sites_fractional": [["Si", 0.9998, 0.506, 0.5666], ["Si", 0.1652, 0.8381, 0.5668], ["Si", 0.0029, 0.0047, 0.5663], ["Si", 0.1655, 0.336, 0.5659], ["Si", 0.3366, 0.6724, 0.567], ["Si", 0.3317, 0.1748, 0.5681], ["Si", 0.5051, 0.5069, 0.5669], ["Si", 0.6674, 0.8359, 0.5661], ["Si", 0.5002, 0.0011, 0.5668], ["Si", 0.6695, 0.3408, 0.5661], ["Si", 0.8363, 0.6718, 0.5652], ["Si", 0.8327, 0.1705, 0.5678], ["C", 0.1688, 0.6715, 0.5543], ["C", 0.3341, 0.0061, 0.5551], ["C", 0.167, 0.1708, 0.553], ["C", 0.3348, 0.5037, 0.5546], ["C", 0.5014, 0.8365, 0.553], ["C", 0.5002, 0.337, 0.5543], ["C", 0.6694, 0.6711, 0.5529], ["C", 0.8348, 0.0047, 0.5544], ["C", 0.6665, 0.1702, 0.5545], ["C", 0.835, 0.505, 0.5525], ["C", 0.0009, 0.838, 0.5529], ["C", 0.9989, 0.3373, 0.5543], ["Si", 0.1671, 0.6676, 0.515], ["Si", 0.3334, 0.0013, 0.5154], ["Si", 0.1668, 0.1671, 0.5145], ["Si", 0.3338, 0.5007, 0.5151], ["Si", 0.5001, 0.8337, 0.5145], ["Si", 0.4997, 0.3337, 0.5151], ["Si", 0.667, 0.6672, 0.5144], ["Si", 0.8336, 0.0009, 0.515], ["Si", 0.6666, 0.1671, 0.5151], ["Si", 0.8336, 0.5008, 0.5142], ["Si", 0.0001, 0.8341, 0.5144], ["Si", 0.9994, 0.3337, 0.515], ["C", 0.1667, 0.5, 0.5018], ["C", 0.3333, 0.8333, 0.5018], ["C", 0.1667, 1.0, 0.5018], ["C", 0.3333, 0.3333, 0.5018], ["C", 0.5, 0.6667, 0.5018], ["C", 0.5, 0.1667, 0.5018], ["C", 0.6667, 0.5, 0.5018], ["C", 0.8333, 0.8333, 0.5018], ["C", 0.6667, 1.0, 0.5018], ["C", 0.8333, 0.3333, 0.5018], ["C", 0.0, 0.6667, 0.5018], ["C", 0.0, 0.1667, 0.5018], ["Si", 0.1667, 0.5, 0.4626], ["Si", 0.3333, 0.8333, 0.4626], ["Si", 0.1667, 1.0, 0.4626], ["Si", 0.3333, 0.3333, 0.4626], ["Si", 0.5, 0.6667, 0.4626], ["Si", 0.5, 0.1667, 0.4626], ["Si", 0.6667, 0.5, 0.4626], ["Si", 0.8333, 0.8333, 0.4626], ["Si", 0.6667, 1.0, 0.4626], ["Si", 0.8333, 0.3333, 0.4626], ["Si", 0.0, 0.6667, 0.4626], ["Si", 0.0, 0.1667, 0.4626], ["C", 0.1667, 0.6667, 0.4496], ["C", 0.3333, 0.0, 0.4496], ["C", 0.1667, 0.1667, 0.4496], ["C", 0.3333, 0.5, 0.4496], ["C", 0.5, 0.8333, 0.4496], ["C", 0.5, 0.3333, 0.4496], ["C", 0.6667, 0.6667, 0.4496], ["C", 0.8333, 0.0, 0.4496], ["C", 0.6667, 0.1667, 0.4496], ["C", 0.8333, 0.5, 0.4496], ["C", 0.0, 0.8333, 0.4496], ["C", 0.0, 0.3333, 0.4496], ["Si", 0.1667, 0.6667, 0.4105], ["Si", 0.3333, 0.0, 0.4105], ["Si", 0.1667, 0.1667, 0.4105], ["Si", 0.3333, 0.5, 0.4105], ["Si", 0.5, 0.8333, 0.4105], ["Si", 0.5, 0.3333, 0.4105], ["Si", 0.6667, 0.6667, 0.4105], ["Si", 0.8333, 0.0, 0.4105], ["Si", 0.6667, 0.1667, 0.4105], ["Si", 0.8333, 0.5, 0.4105], ["Si", 0.0, 0.8333, 0.4105], ["Si", 0.0, 0.3333, 0.4105], ["C", 1.0, 0.5, 0.3976], ["C", 0.1667, 0.8333, 0.3976], ["C", 0.0, 0.0, 0.3976], ["C", 0.1667, 0.3333, 0.3976], ["C", 0.3333, 0.6667, 0.3976], ["C", 0.3333, 0.1667, 0.3976], ["C", 0.5, 0.5, 0.3976], ["C", 0.6667, 0.8333, 0.3976], ["C", 0.5, 1.0, 0.3976], ["C", 0.6667, 0.3333, 0.3976], ["C", 0.8333, 0.6667, 0.3976], ["C", 0.8333, 0.1667, 0.3976], ["Si", 1.0, 0.5, 0.3585], ["Si", 0.1667, 0.8333, 0.3585], ["Si", 0.0, 0.0, 0.3585], ["Si", 0.1667, 0.3333, 0.3585], ["Si", 0.3333, 0.6667, 0.3585], ["Si", 0.3333, 0.1667, 0.3585], ["Si", 0.5, 0.5, 0.3585], ["Si", 0.6667, 0.8333, 0.3585], ["Si", 0.5, 1.0, 0.3585], ["Si", 0.6667, 0.3333, 0.3585], ["Si", 0.8333, 0.6667, 0.3585], ["Si", 0.8333, 0.1667, 0.3585], ["C", 0.1667, 0.6667, 0.3454], ["C", 0.3333, 0.0, 0.3454], ["C", 0.1667, 0.1667, 0.3454], ["C", 0.3333, 0.5, 0.3454], ["C", 0.5, 0.8333, 0.3454], ["C", 0.5, 0.3333, 0.3454], ["C", 0.6667, 0.6667, 0.3454], ["C", 0.8333, 0.0, 0.3454], ["C", 0.6667, 0.1667, 0.3454], ["C", 0.8333, 0.5, 0.3454], ["C", 0.0, 0.8333, 0.3454], ["C", 0.0, 0.3333, 0.3454], ["H", 0.1667, 0.6667, 0.3233], ["H", 0.3333, 0.0, 0.3233], ["H", 0.1667, 0.1667, 0.3233], ["H", 0.3333, 0.5, 0.3233], ["H", 0.5, 0.8333, 0.3233], ["H", 0.5, 0.3333, 0.3233], ["H", 0.6667, 0.6667, 0.3233], ["H", 0.8333, 0.0, 0.3233], ["H", 0.6667, 0.1667, 0.3233], ["H", 0.8333, 0.5, 0.3233], ["H", 0.0, 0.8333, 0.3233], ["H", 0.0, 0.3333, 0.3233], ["Si", 0.0014, 0.5032, 0.0009], ["Si", 0.1657, 0.8323, 0.0011], ["Si", 0.0026, 0.9988, 0.0018], ["Si", 0.1663, 0.3357, 0.0009], ["Si", 0.3329, 0.6669, 0.9993], ["Si", 0.3325, 0.1708, 0.9994], ["Si", 0.4975, 0.497, 0.9977], ["Si", 0.6736, 0.8396, 0.9982], ["Si", 0.4987, 0.9975, 0.9995], ["Si", 0.6701, 0.3339, 0.9992], ["Si", 0.837, 0.6685, 1.0], ["Si", 0.834, 0.1691, 0.0004], ["C", 0.1686, 0.6675, 0.0139], ["C", 0.3335, 0.0018, 0.0123], ["C", 0.1666, 0.1688, 0.0137], ["C", 0.3351, 0.5018, 0.0129], ["C", 0.5022, 0.8326, 0.012], ["C", 0.5031, 0.3348, 0.0122], ["C", 0.6668, 0.6674, 0.0107], ["C", 0.8359, 0.0034, 0.0134], ["C", 0.6656, 0.1652, 0.0125], ["C", 0.8338, 0.5008, 0.0132], ["C", 0.0009, 0.8325, 0.0144], ["C", 0.9989, 0.3348, 0.0134], ["Si", 0.1671, 0.6666, 0.0523], ["Si", 0.3335, 0.0007, 0.0517], ["Si", 0.1668, 0.1672, 0.0523], ["Si", 0.3341, 0.5007, 0.0518], ["Si", 0.5005, 0.8329, 0.0515], ["Si", 0.5008, 0.3339, 0.0514], ["Si", 0.6661, 0.6666, 0.051], ["Si", 0.8334, 0.0006, 0.0521], ["Si", 0.6662, 0.1662, 0.0518], ["Si", 0.8332, 0.5002, 0.0521], ["Si", 0.0001, 0.8329, 0.0526], ["Si", 0.9997, 0.3334, 0.0522], ["C", 0.1667, 0.5, 0.065], ["C", 0.3333, 0.8333, 0.065], ["C", 0.1667, 1.0, 0.065], ["C", 0.3333, 0.3333, 0.065], ["C", 0.5, 0.6667, 0.065], ["C", 0.5, 0.1667, 0.065], ["C", 0.6667, 0.5, 0.065], ["C", 0.8333, 0.8333, 0.065], ["C", 0.6667, 1.0, 0.065], ["C", 0.8333, 0.3333, 0.065], ["C", 0.0, 0.6667, 0.065], ["C", 0.0, 0.1667, 0.065], ["Si", 0.1667, 0.5, 0.1041], ["Si", 0.3333, 0.8333, 0.1041], ["Si", 0.1667, 1.0, 0.1041], ["Si", 0.3333, 0.3333, 0.1041], ["Si", 0.5, 0.6667, 0.1041], ["Si", 0.5, 0.1667, 0.1041], ["Si", 0.6667, 0.5, 0.1041], ["Si", 0.8333, 0.8333, 0.1041], ["Si", 0.6667, 1.0, 0.1041], ["Si", 0.8333, 0.3333, 0.1041], ["Si", 0.0, 0.6667, 0.1041], ["Si", 0.0, 0.1667, 0.1041], ["C", 0.1667, 0.6667, 0.1172], ["C", 0.3333, 0.0, 0.1172], ["C", 0.1667, 0.1667, 0.1172], ["C", 0.3333, 0.5, 0.1172], ["C", 0.5, 0.8333, 0.1172], ["C", 0.5, 0.3333, 0.1172], ["C", 0.6667, 0.6667, 0.1172], ["C", 0.8333, 0.0, 0.1172], ["C", 0.6667, 0.1667, 0.1172], ["C", 0.8333, 0.5, 0.1172], ["C", 0.0, 0.8333, 0.1172], ["C", 0.0, 0.3333, 0.1172], ["Si", 0.1667, 0.6667, 0.1562], ["Si", 0.3333, 0.0, 0.1562], ["Si", 0.1667, 0.1667, 0.1562], ["Si", 0.3333, 0.5, 0.1562], ["Si", 0.5, 0.8333, 0.1562], ["Si", 0.5, 0.3333, 0.1562], ["Si", 0.6667, 0.6667, 0.1562], ["Si", 0.8333, 0.0, 0.1562], ["Si", 0.6667, 0.1667, 0.1562], ["Si", 0.8333, 0.5, 0.1562], ["Si", 0.0, 0.8333, 0.1562], ["Si", 0.0, 0.3333, 0.1562], ["C", 1.0, 0.5, 0.1691], ["C", 0.1667, 0.8333, 0.1691], ["C", 0.0, 0.0, 0.1691], ["C", 0.1667, 0.3333, 0.1691], ["C", 0.3333, 0.6667, 0.1691], ["C", 0.3333, 0.1667, 0.1691], ["C", 0.5, 0.5, 0.1691], ["C", 0.6667, 0.8333, 0.1691], ["C", 0.5, 1.0, 0.1691], ["C", 0.6667, 0.3333, 0.1691], ["C", 0.8333, 0.6667, 0.1691], ["C", 0.8333, 0.1667, 0.1691], ["Si", 1.0, 0.5, 0.2083], ["Si", 0.1667, 0.8333, 0.2083], ["Si", 0.0, 0.0, 0.2083], ["Si", 0.1667, 0.3333, 0.2083], ["Si", 0.3333, 0.6667, 0.2083], ["Si", 0.3333, 0.1667, 0.2083], ["Si", 0.5, 0.5, 0.2083], ["Si", 0.6667, 0.8333, 0.2083], ["Si", 0.5, 1.0, 0.2083], ["Si", 0.6667, 0.3333, 0.2083], ["Si", 0.8333, 0.6667, 0.2083], ["Si", 0.8333, 0.1667, 0.2083], ["C", 0.1667, 0.6667, 0.2213], ["C", 0.3333, 0.0, 0.2213], ["C", 0.1667, 0.1667, 0.2213], ["C", 0.3333, 0.5, 0.2213], ["C", 0.5, 0.8333, 0.2213], ["C", 0.5, 0.3333, 0.2213], ["C", 0.6667, 0.6667, 0.2213], ["C", 0.8333, 0.0, 0.2213], ["C", 0.6667, 0.1667, 0.2213], ["C", 0.8333, 0.5, 0.2213], ["C", 0.0, 0.8333, 0.2213], ["C", 0.0, 0.3333, 0.2213], ["H", 0.1667, 0.6667, 0.2435], ["H", 0.3333, 0.0, 0.2435], ["H", 0.1667, 0.1667, 0.2435], ["H", 0.3333, 0.5, 0.2435], ["H", 0.5, 0.8333, 0.2435], ["H", 0.5, 0.3333, 0.2435], ["H", 0.6667, 0.6667, 0.2435], ["H", 0.8333, 0.0, 0.2435], ["H", 0.6667, 0.1667, 0.2435], ["H", 0.8333, 0.5, 0.2435], ["H", 0.0, 0.8333, 0.2435], ["H", 0.0, 0.3333, 0.2435], ["O", 0.0005, 0.3652, 0.9266], ["Nb", 0.8286, 0.3476, 0.9361], ["O", 0.8738, 0.2644, 0.7404], ["Al", 0.163, 0.5074, 0.944], ["O", 0.1722, 0.677, 0.716], ["O", 0.4736, 0.4765, 0.9642], ["O", 0.6444, 0.9868, 0.6452], ["Nb", 0.8175, 0.1575, 0.6417], ["O", 0.0116, 0.684, 0.6471], ["O", 0.3233, 0.8658, 0.8274], ["Nb", 0.1712, 0.099, 0.7967], ["O", 0.4171, 0.3875, 0.7601], ["O", 0.1679, 0.8811, 0.6891], ["O", 0.7043, 0.8721, 0.9647], ["O", 0.8225, 0.9945, 0.9117], ["O", 0.8262, 0.1689, 0.6018], ["O", 0.4862, 0.9765, 0.9658], ["Nb", 0.1945, 0.0586, 0.9045], ["O", 0.5279, 0.5277, 0.6002], ["Nb", 0.1944, 0.0026, 0.7223], ["Nb", 0.0281, 0.8647, 0.6282], ["Nb", 0.771, 0.2173, 0.8681], ["O", 0.0189, 0.0093, 0.6002], ["O", 0.1614, 0.6724, 0.9263], ["O", 0.6886, 0.366, 0.5995], ["O", 0.3518, 0.0261, 0.7358], ["O", 0.2854, 0.4714, 0.9234], ["O", 0.9972, 0.9824, 0.9685], ["Nb", 0.1614, 0.7499, 0.8063], ["O", 0.8365, 0.1728, 0.9653], ["Nb", 0.4647, 0.8367, 0.6278], ["Nb", 0.346, 0.8539, 0.9384], ["O", 0.8599, 0.6773, 0.9665], ["O", 0.8904, 0.5027, 0.7152], ["O", 0.2232, 0.3795, 0.8498], ["Nb", 0.3295, 0.5579, 0.8333], ["Al", 0.9729, 0.3513, 0.7702], ["O", 0.1918, 0.7657, 0.7694], ["O", 0.11, 0.1443, 0.9278], ["O", 0.7018, 0.5368, 0.6442], ["O", 0.5667, 0.0633, 0.8594], ["O", 0.6604, 0.8255, 0.5998], ["O", 0.8762, 0.2998, 0.8015], ["O", 0.0958, 0.091, 0.8723], ["O", 0.7517, 0.3539, 0.846], ["O", 0.3169, 0.1954, 0.6016], ["Nb", 0.1722, 0.7197, 0.6742], ["O", 0.9851, 0.512, 0.6001], ["O", 0.693, 0.3329, 0.9658], ["O", 0.3572, 0.23, 0.807], ["O", 0.466, 0.5382, 0.8123], ["O", 0.3153, 0.8439, 0.6464], ["Nb", 0.0298, 0.6548, 0.74], ["O", 0.3211, 0.1905, 0.9669], ["O", 0.4353, 0.8645, 0.9049], ["O", 0.3971, 0.7115, 0.8579], ["O", 0.0064, 0.5068, 0.967], ["O", 0.1156, 0.9132, 0.8063], ["O", 0.9766, 0.3287, 0.87], ["O", 0.847, 0.8277, 0.6414], ["Nb", 0.0326, 0.1967, 0.8531], ["O", 0.8152, 0.3382, 0.6447], ["Nb", 0.1849, 0.2148, 0.6277], ["O", 0.142, 0.3665, 0.7637], ["O", 0.0704, 0.4943, 0.675], ["O", 0.5267, 0.7015, 0.6446], ["O", 0.1665, 0.3523, 0.9673], ["Nb", 0.2566, 0.3302, 0.7386], ["O", 0.1475, 0.8436, 0.6001], ["O", 0.2029, 0.5859, 0.8114], ["O", 0.2992, 0.9894, 0.928], ["O", 0.1556, 0.1114, 0.7584], ["O", 0.158, 0.3249, 0.5997], ["Nb", 0.396, 0.9008, 0.8661], ["O", 0.1589, 0.8189, 0.9674], ["O", 0.723, 0.2258, 0.9057], ["O", 0.3157, 0.6661, 0.9652], ["O", 0.3592, 0.2475, 0.9087], ["O", 0.0233, 0.8538, 0.9162], ["O", 0.267, 0.9607, 0.8758], ["O", 0.842, 0.6767, 0.5996], ["Nb", 0.8329, 0.4927, 0.6254], ["O", 0.2378, 0.1894, 0.71], ["O", 0.3496, 0.6894, 0.6008], ["O", 0.8075, 0.1868, 0.6834], ["Nb", 0.3145, 0.3332, 0.9398], ["O", 0.3666, 0.4885, 0.7124], ["O", 0.0999, 0.3361, 0.7082], ["Nb", 0.251, 0.4758, 0.6822], ["Nb", 0.66, 0.6734, 0.6265], ["O", 0.6626, 0.4337, 0.7957], ["O", 0.8242, 0.0849, 0.8519], ["Nb", 0.9994, 0.7052, 0.9385], ["O", 0.9967, 0.169, 0.6444], ["O", 0.2823, 0.3716, 0.6532], ["O", 0.3318, 0.6726, 0.6767], ["O", 0.9579, 0.5143, 0.7708], ["O", 0.8622, 0.526, 0.9214], ["O", 0.0504, 0.1536, 0.815], ["O", 0.9683, 0.6267, 0.8217], ["Al", 0.4855, 0.4056, 0.794], ["Nb", 0.8245, 0.4396, 0.8107], ["O", 0.1562, 0.0358, 0.6454], ["Nb", 0.8759, 0.0298, 0.9455], ["Nb", 0.9201, 0.3417, 0.7054], ["O", 0.4983, 0.9818, 0.6004], ["O", 0.0142, 0.8197, 0.7371]]}, "structure_after_r2scan": {"lattice_angstrom": [[9.228, 5.328, 0.0], [-9.228, 5.328, 0.0], [0.0, 0.0, 48.351]], "sites_fractional": [["Si", 0.9992, 0.5022, 0.5664], ["Si", 0.1649, 0.8341, 0.5667], ["Si", 0.0029, 0.0011, 0.5667], ["Si", 0.1652, 0.3322, 0.5664], ["Si", 0.3354, 0.6681, 0.5663], ["Si", 0.3318, 0.1705, 0.5677], ["Si", 0.5044, 0.5033, 0.5668], ["Si", 0.6662, 0.8325, 0.5663], ["Si", 0.4992, 0.9977, 0.5667], ["Si", 0.6688, 0.337, 0.5662], ["Si", 0.8356, 0.6682, 0.5653], ["Si", 0.8322, 0.1672, 0.568], ["C", 0.1678, 0.668, 0.5542], ["C", 0.3335, 0.0026, 0.555], ["C", 0.1665, 0.1675, 0.5532], ["C", 0.334, 0.4998, 0.5545], ["C", 0.5009, 0.8338, 0.5529], ["C", 0.5001, 0.3341, 0.5544], ["C", 0.669, 0.6684, 0.553], ["C", 0.8345, 0.0014, 0.5548], ["C", 0.666, 0.1671, 0.5546], ["C", 0.8342, 0.5018, 0.5527], ["C", 0.0004, 0.8348, 0.5531], ["C", 0.999, 0.3341, 0.5545], ["Si", 0.1668, 0.6669, 0.5149], ["Si", 0.3333, 0.0007, 0.5152], ["Si", 0.1666, 0.1666, 0.5146], ["Si", 0.3335, 0.4998, 0.515], ["Si", 0.5002, 0.8333, 0.5145], ["Si", 0.4997, 0.3332, 0.515], ["Si", 0.6671, 0.6669, 0.5144], ["Si", 0.8336, 0.0003, 0.5152], ["Si", 0.6665, 0.1665, 0.5151], ["Si", 0.8334, 0.5003, 0.5143], ["Si", 0.9999, 0.8337, 0.5144], ["Si", 0.9995, 0.3332, 0.515], ["C", 0.1667, 0.5, 0.5018], ["C", 0.3333, 0.8333, 0.5018], ["C", 0.1667, 1.0, 0.5018], ["C", 0.3333, 0.3333, 0.5018], ["C", 0.5, 0.6667, 0.5018], ["C", 0.5, 0.1667, 0.5018], ["C", 0.6667, 0.5, 0.5018], ["C", 0.8333, 0.8333, 0.5018], ["C", 0.6667, 1.0, 0.5018], ["C", 0.8333, 0.3333, 0.5018], ["C", 0.0, 0.6667, 0.5018], ["C", 0.0, 0.1667, 0.5018], ["Si", 0.1667, 0.5, 0.4626], ["Si", 0.3333, 0.8333, 0.4626], ["Si", 0.1667, 1.0, 0.4626], ["Si", 0.3333, 0.3333, 0.4626], ["Si", 0.5, 0.6667, 0.4626], ["Si", 0.5, 0.1667, 0.4626], ["Si", 0.6667, 0.5, 0.4626], ["Si", 0.8333, 0.8333, 0.4626], ["Si", 0.6667, 1.0, 0.4626], ["Si", 0.8333, 0.3333, 0.4626], ["Si", 0.0, 0.6667, 0.4626], ["Si", 0.0, 0.1667, 0.4626], ["C", 0.1667, 0.6667, 0.4496], ["C", 0.3333, 0.0, 0.4496], ["C", 0.1667, 0.1667, 0.4496], ["C", 0.3333, 0.5, 0.4496], ["C", 0.5, 0.8333, 0.4496], ["C", 0.5, 0.3333, 0.4496], ["C", 0.6667, 0.6667, 0.4496], ["C", 0.8333, 0.0, 0.4496], ["C", 0.6667, 0.1667, 0.4496], ["C", 0.8333, 0.5, 0.4496], ["C", 0.0, 0.8333, 0.4496], ["C", 0.0, 0.3333, 0.4496], ["Si", 0.1667, 0.6667, 0.4105], ["Si", 0.3333, 0.0, 0.4105], ["Si", 0.1667, 0.1667, 0.4105], ["Si", 0.3333, 0.5, 0.4105], ["Si", 0.5, 0.8333, 0.4105], ["Si", 0.5, 0.3333, 0.4105], ["Si", 0.6667, 0.6667, 0.4105], ["Si", 0.8333, 0.0, 0.4105], ["Si", 0.6667, 0.1667, 0.4105], ["Si", 0.8333, 0.5, 0.4105], ["Si", 0.0, 0.8333, 0.4105], ["Si", 0.0, 0.3333, 0.4105], ["C", 1.0, 0.5, 0.3976], ["C", 0.1667, 0.8333, 0.3976], ["C", 0.0, 0.0, 0.3976], ["C", 0.1667, 0.3333, 0.3976], ["C", 0.3333, 0.6667, 0.3976], ["C", 0.3333, 0.1667, 0.3976], ["C", 0.5, 0.5, 0.3976], ["C", 0.6667, 0.8333, 0.3976], ["C", 0.5, 1.0, 0.3976], ["C", 0.6667, 0.3333, 0.3976], ["C", 0.8333, 0.6667, 0.3976], ["C", 0.8333, 0.1667, 0.3976], ["Si", 1.0, 0.5, 0.3585], ["Si", 0.1667, 0.8333, 0.3585], ["Si", 0.0, 0.0, 0.3585], ["Si", 0.1667, 0.3333, 0.3585], ["Si", 0.3333, 0.6667, 0.3585], ["Si", 0.3333, 0.1667, 0.3585], ["Si", 0.5, 0.5, 0.3585], ["Si", 0.6667, 0.8333, 0.3585], ["Si", 0.5, 1.0, 0.3585], ["Si", 0.6667, 0.3333, 0.3585], ["Si", 0.8333, 0.6667, 0.3585], ["Si", 0.8333, 0.1667, 0.3585], ["C", 0.1667, 0.6667, 0.3454], ["C", 0.3333, 0.0, 0.3454], ["C", 0.1667, 0.1667, 0.3454], ["C", 0.3333, 0.5, 0.3454], ["C", 0.5, 0.8333, 0.3454], ["C", 0.5, 0.3333, 0.3454], ["C", 0.6667, 0.6667, 0.3454], ["C", 0.8333, 0.0, 0.3454], ["C", 0.6667, 0.1667, 0.3454], ["C", 0.8333, 0.5, 0.3454], ["C", 0.0, 0.8333, 0.3454], ["C", 0.0, 0.3333, 0.3454], ["H", 0.1667, 0.6667, 0.3233], ["H", 0.3333, 0.0, 0.3233], ["H", 0.1667, 0.1667, 0.3233], ["H", 0.3333, 0.5, 0.3233], ["H", 0.5, 0.8333, 0.3233], ["H", 0.5, 0.3333, 0.3233], ["H", 0.6667, 0.6667, 0.3233], ["H", 0.8333, 0.0, 0.3233], ["H", 0.6667, 0.1667, 0.3233], ["H", 0.8333, 0.5, 0.3233], ["H", 0.0, 0.8333, 0.3233], ["H", 0.0, 0.3333, 0.3233], ["Si", 0.9986, 0.4997, 0.0011], ["Si", 0.1633, 0.8293, 0.0012], ["Si", 0.0003, 0.9976, 0.0022], ["Si", 0.1639, 0.332, 0.001], ["Si", 0.3301, 0.6633, 0.9997], ["Si", 0.3292, 0.1674, 0.9995], ["Si", 0.4954, 0.4942, 0.9978], ["Si", 0.6729, 0.8373, 0.9982], ["Si", 0.4969, 0.9948, 0.9998], ["Si", 0.6683, 0.3311, 0.9997], ["Si", 0.8349, 0.6656, 0.0003], ["Si", 0.8328, 0.1654, 0.0012], ["C", 0.1662, 0.6647, 0.0139], ["C", 0.3316, 0.9995, 0.0121], ["C", 0.1648, 0.1665, 0.0139], ["C", 0.333, 0.4987, 0.0127], ["C", 0.501, 0.8298, 0.0118], ["C", 0.5009, 0.332, 0.0121], ["C", 0.6649, 0.6649, 0.0104], ["C", 0.8334, 0.0, 0.0138], ["C", 0.6642, 0.1625, 0.0126], ["C", 0.8321, 0.4986, 0.0134], ["C", 0.9991, 0.831, 0.0141], ["C", 0.9977, 0.3325, 0.0134], ["Si", 0.1665, 0.6661, 0.0524], ["Si", 0.333, 0.0002, 0.0517], ["Si", 0.1665, 0.1669, 0.0524], ["Si", 0.3337, 0.5, 0.0518], ["Si", 0.5005, 0.8323, 0.0515], ["Si", 0.5003, 0.3333, 0.0514], ["Si", 0.6657, 0.6661, 0.0511], ["Si", 0.8329, 1.0, 0.0524], ["Si", 0.6659, 0.1656, 0.0519], ["Si", 0.833, 0.4998, 0.0522], ["Si", 0.9999, 0.8326, 0.0526], ["Si", 0.9996, 0.3331, 0.0524], ["C", 0.1667, 0.5, 0.065], ["C", 0.3333, 0.8333, 0.065], ["C", 0.1667, 1.0, 0.065], ["C", 0.3333, 0.3333, 0.065], ["C", 0.5, 0.6667, 0.065], ["C", 0.5, 0.1667, 0.065], ["C", 0.6667, 0.5, 0.065], ["C", 0.8333, 0.8333, 0.065], ["C", 0.6667, 1.0, 0.065], ["C", 0.8333, 0.3333, 0.065], ["C", 0.0, 0.6667, 0.065], ["C", 0.0, 0.1667, 0.065], ["Si", 0.1667, 0.5, 0.1041], ["Si", 0.3333, 0.8333, 0.1041], ["Si", 0.1667, 1.0, 0.1041], ["Si", 0.3333, 0.3333, 0.1041], ["Si", 0.5, 0.6667, 0.1041], ["Si", 0.5, 0.1667, 0.1041], ["Si", 0.6667, 0.5, 0.1041], ["Si", 0.8333, 0.8333, 0.1041], ["Si", 0.6667, 1.0, 0.1041], ["Si", 0.8333, 0.3333, 0.1041], ["Si", 0.0, 0.6667, 0.1041], ["Si", 0.0, 0.1667, 0.1041], ["C", 0.1667, 0.6667, 0.1172], ["C", 0.3333, 0.0, 0.1172], ["C", 0.1667, 0.1667, 0.1172], ["C", 0.3333, 0.5, 0.1172], ["C", 0.5, 0.8333, 0.1172], ["C", 0.5, 0.3333, 0.1172], ["C", 0.6667, 0.6667, 0.1172], ["C", 0.8333, 0.0, 0.1172], ["C", 0.6667, 0.1667, 0.1172], ["C", 0.8333, 0.5, 0.1172], ["C", 0.0, 0.8333, 0.1172], ["C", 0.0, 0.3333, 0.1172], ["Si", 0.1667, 0.6667, 0.1562], ["Si", 0.3333, 0.0, 0.1562], ["Si", 0.1667, 0.1667, 0.1562], ["Si", 0.3333, 0.5, 0.1562], ["Si", 0.5, 0.8333, 0.1562], ["Si", 0.5, 0.3333, 0.1562], ["Si", 0.6667, 0.6667, 0.1562], ["Si", 0.8333, 0.0, 0.1562], ["Si", 0.6667, 0.1667, 0.1562], ["Si", 0.8333, 0.5, 0.1562], ["Si", 0.0, 0.8333, 0.1562], ["Si", 0.0, 0.3333, 0.1562], ["C", 1.0, 0.5, 0.1691], ["C", 0.1667, 0.8333, 0.1691], ["C", 0.0, 0.0, 0.1691], ["C", 0.1667, 0.3333, 0.1691], ["C", 0.3333, 0.6667, 0.1691], ["C", 0.3333, 0.1667, 0.1691], ["C", 0.5, 0.5, 0.1691], ["C", 0.6667, 0.8333, 0.1691], ["C", 0.5, 1.0, 0.1691], ["C", 0.6667, 0.3333, 0.1691], ["C", 0.8333, 0.6667, 0.1691], ["C", 0.8333, 0.1667, 0.1691], ["Si", 1.0, 0.5, 0.2083], ["Si", 0.1667, 0.8333, 0.2083], ["Si", 0.0, 0.0, 0.2083], ["Si", 0.1667, 0.3333, 0.2083], ["Si", 0.3333, 0.6667, 0.2083], ["Si", 0.3333, 0.1667, 0.2083], ["Si", 0.5, 0.5, 0.2083], ["Si", 0.6667, 0.8333, 0.2083], ["Si", 0.5, 1.0, 0.2083], ["Si", 0.6667, 0.3333, 0.2083], ["Si", 0.8333, 0.6667, 0.2083], ["Si", 0.8333, 0.1667, 0.2083], ["C", 0.1667, 0.6667, 0.2213], ["C", 0.3333, 0.0, 0.2213], ["C", 0.1667, 0.1667, 0.2213], ["C", 0.3333, 0.5, 0.2213], ["C", 0.5, 0.8333, 0.2213], ["C", 0.5, 0.3333, 0.2213], ["C", 0.6667, 0.6667, 0.2213], ["C", 0.8333, 0.0, 0.2213], ["C", 0.6667, 0.1667, 0.2213], ["C", 0.8333, 0.5, 0.2213], ["C", 0.0, 0.8333, 0.2213], ["C", 0.0, 0.3333, 0.2213], ["H", 0.1667, 0.6667, 0.2435], ["H", 0.3333, 0.0, 0.2435], ["H", 0.1667, 0.1667, 0.2435], ["H", 0.3333, 0.5, 0.2435], ["H", 0.5, 0.8333, 0.2435], ["H", 0.5, 0.3333, 0.2435], ["H", 0.6667, 0.6667, 0.2435], ["H", 0.8333, 0.0, 0.2435], ["H", 0.6667, 0.1667, 0.2435], ["H", 0.8333, 0.5, 0.2435], ["H", 0.0, 0.8333, 0.2435], ["H", 0.0, 0.3333, 0.2435], ["O", 0.9891, 0.355, 0.9262], ["Nb", 0.8161, 0.3382, 0.936], ["O", 0.8604, 0.2296, 0.743], ["Al", 0.1519, 0.4958, 0.9438], ["O", 0.1832, 0.6508, 0.7167], ["O", 0.4705, 0.4721, 0.9639], ["O", 0.6453, 0.9783, 0.6444], ["Nb", 0.8186, 0.1487, 0.6418], ["O", 0.0096, 0.6674, 0.647], ["O", 0.2683, 0.7878, 0.8323], ["Nb", 0.141, 0.0265, 0.7967], ["O", 0.4029, 0.3346, 0.7643], ["O", 0.1653, 0.8471, 0.6893], ["O", 0.708, 0.8712, 0.9642], ["O", 0.7918, 0.019, 0.911], ["O", 0.8261, 0.1642, 0.602], ["O", 0.4838, 0.9707, 0.9661], ["Nb", 0.1866, 0.0394, 0.9051], ["O", 0.5283, 0.5216, 0.6002], ["Nb", 0.1899, 0.9669, 0.7226], ["Nb", 0.0271, 0.8487, 0.6285], ["Nb", 0.7471, 0.1212, 0.8777], ["O", 0.0208, 0.0024, 0.6008], ["O", 0.1516, 0.6591, 0.9265], ["O", 0.687, 0.3587, 0.5998], ["O", 0.3456, 0.9882, 0.7365], ["O", 0.277, 0.4619, 0.9236], ["O", 0.995, 0.9914, 0.9687], ["Nb", 0.1278, 0.6718, 0.8068], ["O", 0.8381, 0.1649, 0.966], ["Nb", 0.4704, 0.8267, 0.6261], ["Nb", 0.3404, 0.8412, 0.9403], ["O", 0.8558, 0.6724, 0.9667], ["O", 0.9002, 0.4776, 0.718], ["O", 0.1904, 0.3177, 0.8522], ["Nb", 0.3097, 0.4967, 0.8371], ["Al", 0.9625, 0.3139, 0.7731], ["O", 0.2015, 0.7279, 0.7719], ["O", 0.0835, 0.1189, 0.9249], ["O", 0.6993, 0.527, 0.6443], ["O", 0.5555, 0.9898, 0.8605], ["O", 0.6549, 0.8187, 0.6001], ["O", 0.8624, 0.2517, 0.8041], ["O", 0.0896, 0.0361, 0.8702], ["O", 0.7219, 0.2654, 0.8543], ["O", 0.3176, 0.1853, 0.6016], ["Nb", 0.1733, 0.6881, 0.6747], ["O", 0.9836, 0.505, 0.6], ["O", 0.6889, 0.3276, 0.9663], ["O", 0.3243, 0.1549, 0.8088], ["O", 0.4443, 0.4682, 0.8176], ["O", 0.3171, 0.8116, 0.6478], ["Nb", 0.0459, 0.6276, 0.7421], ["O", 0.3134, 0.184, 0.9666], ["O", 0.4232, 0.8311, 0.9077], ["O", 0.3704, 0.6524, 0.8612], ["O", 0.9999, 0.4991, 0.9669], ["O", 0.0777, 0.8364, 0.8044], ["O", 0.942, 0.2513, 0.8702], ["O", 0.8467, 0.8184, 0.6413], ["Nb", 0.0056, 0.1262, 0.8519], ["O", 0.8191, 0.3313, 0.6454], ["Nb", 0.1816, 0.1969, 0.6269], ["O", 0.1259, 0.3154, 0.766], ["O", 0.0682, 0.4655, 0.6762], ["O", 0.526, 0.6929, 0.6448], ["O", 0.1613, 0.343, 0.967], ["Nb", 0.2488, 0.2905, 0.7415], ["O", 0.1478, 0.8344, 0.6002], ["O", 0.193, 0.5267, 0.8129], ["O", 0.2948, 0.9779, 0.9283], ["O", 0.1423, 0.0625, 0.759], ["O", 0.1586, 0.3161, 0.6003], ["Nb", 0.3719, 0.8455, 0.868], ["O", 0.1545, 0.8114, 0.9674], ["O", 0.697, 0.1992, 0.9103], ["O", 0.31, 0.6587, 0.9656], ["O", 0.3443, 0.2339, 0.9093], ["O", 0.0135, 0.8402, 0.9171], ["O", 0.2691, 0.9332, 0.8782], ["O", 0.8417, 0.6708, 0.5999], ["Nb", 0.8325, 0.4823, 0.6255], ["O", 0.2325, 0.1563, 0.7121], ["O", 0.3485, 0.6797, 0.6001], ["O", 0.8005, 0.1665, 0.6836], ["Nb", 0.3126, 0.3295, 0.9405], ["O", 0.354, 0.4509, 0.716], ["O", 0.0887, 0.301, 0.7102], ["Nb", 0.2434, 0.4406, 0.6846], ["Nb", 0.6596, 0.6634, 0.6267], ["O", 0.633, 0.3552, 0.8031], ["O", 0.8063, 0.9978, 0.857], ["Nb", 0.9913, 0.6909, 0.9389], ["O", 0.9938, 0.1535, 0.6445], ["O", 0.2786, 0.3424, 0.6548], ["O", 0.3292, 0.635, 0.6785], ["O", 0.9781, 0.4894, 0.7734], ["O", 0.8505, 0.516, 0.921], ["O", 0.019, 0.085, 0.8139], ["O", 0.941, 0.5476, 0.8261], ["Al", 0.46, 0.3347, 0.7988], ["Nb", 0.788, 0.3576, 0.821], ["O", 0.1554, 0.0183, 0.6459], ["Nb", 0.8717, 0.0294, 0.9448], ["Nb", 0.9121, 0.308, 0.7083], ["O", 0.4945, 0.9754, 0.6004], ["O", 0.0203, 0.7863, 0.7392]]}, "definitions": "The barrier for holes is the channel's valence edge less the insulator's, and that for electrons is the insulator's conduction edge less the channel's. By our own rule, the glass's valence edge passes over one filled level for every 20 anions, which in oxides usually puts it 0.2 to 0.7 eV under the highest, and with nitrogen can put it further. Its conduction edge passes over up to as many empty levels that are spread over fewer than ten atoms.", "run_times": ["r²SCAN and HSE06 on the channel's crystal (8 atoms): 8 s on 16 vCPUs (Intel Xeon).", "melt, quench and vibrations of the glass with PET-MAD, 6 runs (102 atoms): 1,402 to 2,180 s each on 4 vCPUs (AMD EPYC).", "r²SCAN relaxation of the glass in the DFT code, 6 runs (102 atoms): 174 to 1,583 s each on 16 vCPUs (AMD EPYC, Intel Xeon).", "levels of the glass in the DFT code, once with HSE06 and twice with dielectric-dependent PBE0, 6 runs (102 atoms): 289 to 652 s each on 16 vCPUs (AMD EPYC, Intel Xeon).", "melt and quench of the insulator on the channel with PET-MAD, 10 runs (275 atoms): 995 to 2,035 s each on 16 vCPUs (AMD EPYC).", "r²SCAN relaxation of the stack in the DFT code, 10 runs (371 atoms): 245 to 726 s each on 16 vCPUs (AMD EPYC, Intel Xeon)."]}